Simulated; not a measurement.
{"formula": "TiFeCoNi", "space_group": "Pmmm", "property": "plasma frequency and Fermi velocity", "method": {"name": "r²SCAN", "program": "The DFT code and BoltzTraP2 26.3.1", "known_error": "In our tests on 28 metals, its plasma frequencies missed the measured ones by 13% in the median and were mostly too high, most of all in the magnets Fe and FeSn, at 1.7 and 2.6 times the measured."}, "notes": ["BoltzTraP2 interpolated the bands from 678 irreducible k-points. The sums over the Fermi surface are at 300 K, without spin–orbit coupling. The plasma frequency is Drude's, unscreened. All electrons are taken to have one mean free path λ, which isn't calculated. Correlations that make electrons heavier are left out.", "These are the figures of the magnetic order that is given, and can change much with that order.", "The remaining notes are on the crystal's structure and ground state.", "r²SCAN puts the magnetic metals Cr, Fe and Co too low in energy beside many of their compounds, so one that has been made can seem unstable, most of all where that element is among its competing phases.", "r²SCAN can give a metal moments that are too large, or that the real one lacks, and can choose the wrong order."], "structure": {"cell": {"a": 3.471, "b": 3.721, "c": 3.68}, "sites": [["Ti", "1a", 0, 0, 0], ["Fe", "1g", 0, 0.5, 0.5], ["Co", "1f", 0.5, 0.5, 0], ["Ni", "1d", 0.5, 0, 0.5]], "relaxed_in": "r²SCAN", "starting_structure": "a calculated one from the Alexandria database"}, "values": {"plasma_frequency_eV": 4.18, "rms_fermi_velocity_1e5_m_per_s": 3.91, "resistivity_times_mean_free_path_1e-16_ohm_m2": 12.3, "lowest_plasma_frequency_eV": 4.0, "highest_plasma_frequency_eV": 4.35, "resistivity_times_mean_free_path_along_best_axis_1e-16_ohm_m2": 11.1, "resistivity_times_mean_free_path_along_worst_axis_1e-16_ohm_m2": 14.2, "spin_polarisation_of_current_percent": -45}, "ground_state": {"method": "r²SCAN", "program": "dft", "energy_above_hull_meV_per_atom": 108, "magnetic_order": "ferrimagnetic"}, "notes_on_the_results": {"notes": ["The plasma frequency is 4.35 eV along c, 4.19 along b and 4.00 along a, with a root mean square of 4.18.", "The resistivity times λ is 11.1 × 10⁻¹⁶ Ω m² along c, 11.9 along b and 14.2 along a, with a harmonic mean of 12.3.", "The mean plasma frequency is 2.20 eV for the majority spin and 3.56 eV for the minority spin, which add in squares. In these sums the two spins have 0.03 and 0.49 states per eV and atom, with root-mean-square velocities of 8.25 and 3.44 × 10⁵ m/s. With one relaxation time, the current's spin polarisation is 45%, in favour of the minority spin."]}, "run_times": {"this_property": ["r²SCAN single point with band energies, 3 runs (4 atoms, 4,368 k-points, spin-polarised): from 16 s (bands at 250 k-points) to 20 s (bands at 678 k-points) on 16 vCPUs (AMD EPYC), summing to 54 s.", "BoltzTraP2, band interpolation and Boltzmann transport, 2 runs (4 atoms, 8 bands): 26 s (250 irreducible k-points) and 27 s (678 irreducible k-points) on 4 vCPUs (AMD EPYC).", "Together these used 18 vCPU-minutes."]}}